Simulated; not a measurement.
{"subject": "A step of wet etching: the Si–O bond of Si(CH₃)(OH)₂–OSiH₃, attacked in water by water, with 6 further water molecules", "context": "The cluster is a free molecule that stands for one site of a low-k organosilicate, with no lattice to hold it. The etchant is met in rinses and every aqueous bath. Clusters and etchants are crossed systematically, so this needn't be a workable etch, and one step's rate isn't a film's etch rate.", "cluster_smiles": "C[Si:1](O)(O)[O:2][SiH3]", "etchant_smiles": "[OH2:3]", "numbered_atoms": "1 is the centre, 2 leaves it, and 3 or an atom like it attacks. Protons on N, O, S and halogens are free to move, so the names are of the starting forms.", "total_charge": 0, "method": {"search": "A learned potential (OrbMol-v2), with a correction for the solvent that we fitted to DFT, searched at random for the complexes, intermediates and saddles, with protons passing directly or by way of the other molecules. It kept only paths on which the named etchant breaks the named bond, though a water may bind the centre too, and which leave the cluster's other bonds whole. So an attack by another of the molecules, on another bond or on a capping group may be faster. Most of that search ran on a quicker network that we taught to copy the potential, which then refined the lowest. All structures are closed shells, so no path by way of radicals, or of the solid's own electrons and holes, was searched.", "structures_and_vibrations": "B3LYP-D4 in PySCF, in a C-PCM continuum of water with SMD's radii (but at least 2 Å for metals), then converged the lowest candidates, followed each saddle downhill to both its ends by relaxations in short steps, and gave the vibrations, by differences of its forces. Its basis is def2-SVP on H to F, and def2-TZVP on heavier atoms without the main groups' f functions, with diffuse functions on N, chalcogens and halogens. Every structure, vibration and energy here is from DFT or beyond. ", "energies": "Final energies are single points by PySCF, in the def2-TZVPD basis with density fitting, in SMD's continuum of water at 25 °C, with SMD18's radii for Br and I and at least 2 Å for each metal. Elements past Kr have def2's scalar-relativistic core potentials, and there is no other relativity, no spin–orbit coupling and no counterpoise correction. The second continuum is C-PCM, with 1.2 times the van der Waals radii (1.32 Å for H, and at least 2.4 Å for metals) and no surface tensions. The values in a vacuum are on the same structures. There most ions with two or more negative charges don't bind their last electrons, which only the basis holds in. CCSD(T) is a composite estimate of its basis limit in a vacuum, with ωB97M-V's solvation energy added: Hartree–Fock in quadruple zeta, MP2's correlation extrapolated from triple and quadruple zeta (both by PySCF), and Psi4's DLPNO-CCSD(T) less its local MP2 in triple zeta, with its normal cut-offs, but for a tight one on pairs and looser ones on triples. The bases are jun-cc-pV(n+d)Z for H, B to F and Al to Cl, cc-pwCVnZ for the d block, and aug-cc-pwCVnZ less its highest diffuse shell for the heavier p block, with core potentials from Cu on. The d block's outer cores and the heavier p block's d shells are correlated, and other cores are frozen. On 14 small reactions of ours, the local approximation was 0.014 eV (0.6% of their mean size) from canonical CCSD(T) on average, and at most 0.04 eV (3%), and bound every complex a little too weakly.", "charges_and_bond_orders": "Charges, Wiberg's bond orders (both in intrinsic atomic orbitals) and frontier levels are ωB97M-V's in SMD. Atoms are numbered by their lines in that point's own structure, and angles are in degrees.", "free_energies": "A free energy adds to each method's energy the zero-point and thermal terms of a rigid rotor and harmonic oscillator, with Grimme's free-rotor entropy for soft modes, at 1 mol/L. Each state is the lowest arrangement that was found for it, with no symmetry number or entropy of conformers, so values are for one bond. Changes of conformer and of hydrogen bonds, the moves of protons away from an intermediate's centre or within the reactants' and products' complexes, and a metal's uptake of water are all taken to be fast.", "barriers_and_rates": "The barrier is the largest rise in free energy along the path, from the separate reactants, their complex, or any intermediate that is reached before that rise's top. B3LYP-D4, with estimated thermal terms, judges which minima off the path are so reached. But where such a minimum seemed deep enough to raise the barrier, and its way in lay within about 30 kJ/mol of that top, ωB97M-V at 25 °C settles it for all methods. Every method's barrier is along the path that is lowest by ωB97M-V, which needn't be its own lowest. Rates are Eyring's, with no tunnelling or recrossing. The continuum is that of pure water at 25 °C at every temperature, which is a rough stand-in for a hot or concentrated bath, and its own entropy is counted in the energy. Bringing molecules together costs a gas's entropy here, so a barrier from the separate reactants probably grows too fast with temperature, by roughly 15 kJ/mol in 100 K, and these rates give no reliable activation energy."}, "known_errors": "These calculations missed their check against measurements, in every method. On 31 measured rates of molecules in water, ωB97M-V's barriers are 13 kJ/mol (17%) off on average, which is over a hundredfold in rate. It orders 49 of 53 clearly different pairs of molecules' rates rightly, but its differences are about as far off as the measured ones are large. Against 19 etch rates of Si, Ge and their compounds, each taken as one site's barrier, it's 27 kJ/mol (30%) off, and orders only 16 of 21 clear pairs rightly, so it doesn't predict selectivities. Its 22 activation energies are 30 kJ/mol (51%) too low on average. No molecule tested an oxidation, fluoride's attack on Si, or any bond of Si or Ge but Si–O, and nothing tested HfO₂, ZrO₂, a low-k film or any III–V compound but AlN. For Si–O bonds, ωB97M-V's barriers are 13 kJ/mol (19%) too high on average for four methylsiloxanes with H₃O⁺ and OH⁻, but 30 (30%) too low against six etch rates of silica. In our own tests, three new searches in place of the one, with an earlier and less thorough way of following them up, moved 102 barriers by 4 kJ/mol (6%) on average, 13 of them by over 10, and by at most 26. Converging and vibrating the structures again in a triple-zeta basis on every atom moved 21 smaller cases' barriers by 1.2 kJ/mol (1.4%) on average, and by at most 4. The forces leave out the grid's response. Adding it, on a finer grid, moved 34 structures' free energies by 0.3 kJ/mol on average (0.4% of a typical barrier), and by at most 3.", "separate_reactants": {"about": "The zero of every level is the cluster alone at 1 mol/L, and the etchant together with its waters at 7.9 mol/L, which is pure water's 55.3 shared among such clusters, each in the continuum.", "cluster": {"centre": "Si2", "centre's_charge": 1.86, "centre's_neighbours": [{"atoms": "Si2–O5", "group": "O(Si), which leaves", "length_ang": 1.635, "bond_order": 0.72, "charge": -1.02, "hydrogen_bonds_accepted": 0}, {"atoms": "Si2–C1", "group": "CH₃", "length_ang": 1.839, "bond_order": 0.8, "charge": -0.94, "angle_from_the_leaving_atom": 112}, {"atoms": "Si2–O3", "group": "OH", "length_ang": 1.648, "bond_order": 0.75, "charge": -0.91, "hydrogen_bonds_accepted": 0, "angle_from_the_leaving_atom": 110}, {"atoms": "Si2–O4", "group": "OH", "length_ang": 1.653, "bond_order": 0.74, "charge": -0.92, "hydrogen_bonds_accepted": 0, "angle_from_the_leaving_atom": 104}], "highest_filled_eV": -10.98, "lowest_empty_eV": 0.73}, "etchant_with_its_waters": {"molecules": "7 H₂O", "highest_filled_eV": -11.264}}, "mechanism": "associative: the centre takes a new group, and the bond breaks afterwards", "lowest_path_found": [{"point": "the reactants' complex", "molecules": "Si₂CH₈O₃ + 7 H₂O", "free_energy_at_25_C_kJ_per_mol": {"ωB97M-V": 8.0, "PBE0-D3(BJ)": 0.1, "r²SCAN-D4": 0.0, "LC-ωPBE-D3(BJ)": 8.4, "ωB97M-V in C-PCM": 6.8}, "energy_without_thermal_terms_by_ωB97M-V_kJ_per_mol": -53.5, "centre": "Si2", "centre's_charge": 1.83, "centre's_neighbours": [{"atoms": "Si2–O5", "group": "O(Si), which leaves", "length_ang": 1.64, "bond_order": 0.72, "charge": -1.01, "hydrogen_bonds_accepted": 0}, {"atoms": "Si2–C1", "group": "CH₃", "length_ang": 1.84, "bond_order": 0.81, "charge": -0.93, "angle_from_the_leaving_atom": 111}, {"atoms": "Si2–O3", "group": "OH", "length_ang": 1.645, "bond_order": 0.75, "charge": -0.92, "hydrogen_bonds_accepted": 1, "angle_from_the_leaving_atom": 105}, {"atoms": "Si2–O4", "group": "OH", "length_ang": 1.652, "bond_order": 0.74, "charge": -0.9, "hydrogen_bonds_accepted": 1, "angle_from_the_leaving_atom": 109}]}, {"point": "saddle 1", "what": "Between the two ends of its descents, Si2–O8 forms, H25 moves from O8 to O13 and H34 moves from O13 to O7.", "unstable_mode_per_cm": "688i", "that_mode_mostly_changes": ["O13–H34", "O7–H34"], "free_energy_at_25_C_kJ_per_mol": {"ωB97M-V": 93.5, "PBE0-D3(BJ)": 84.0, "r²SCAN-D4": 74.9, "LC-ωPBE-D3(BJ)": 88.7, "ωB97M-V in C-PCM": 100.6}, "energy_without_thermal_terms_by_ωB97M-V_kJ_per_mol": 31.7, "note": "By ωB97M-V, with the thermal terms, it lies under a neighbouring minimum, and so is no barrier from that side.", "centre": "Si2", "centre's_charge": 1.76, "centre's_neighbours": [{"atoms": "Si2–O5", "group": "O(Si), which leaves", "length_ang": 1.83, "bond_order": 0.49, "charge": -1.01, "hydrogen_bonds_accepted": 1}, {"atoms": "Si2–C1", "group": "CH₃", "length_ang": 1.878, "bond_order": 0.77, "charge": -0.92, "angle_from_the_leaving_atom": 94}, {"atoms": "Si2–O3", "group": "OH", "length_ang": 1.701, "bond_order": 0.67, "charge": -0.87, "hydrogen_bonds_accepted": 1, "angle_from_the_leaving_atom": 88}, {"atoms": "Si2–O4", "group": "OH", "length_ang": 1.709, "bond_order": 0.66, "charge": -0.86, "hydrogen_bonds_accepted": 1, "angle_from_the_leaving_atom": 88}, {"atoms": "Si2–O8", "group": "OH", "length_ang": 1.81, "bond_order": 0.5, "charge": -0.84, "hydrogen_bonds_accepted": 2, "angle_from_the_leaving_atom": 171}], "other_changing_bonds": [{"atoms": "O7–H34", "length_ang": 1.212, "bond_order": 0.42}, {"atoms": "O8–H25", "length_ang": 1.566, "bond_order": 0.17}, {"atoms": "O13–H25", "length_ang": 1.023, "bond_order": 0.67}, {"atoms": "O13–H34", "length_ang": 1.214, "bond_order": 0.42}]}, {"point": "intermediate 1", "what": "an adduct", "molecules": "Si₂CH₉O₄⁻ + H₃O⁺ + 5 H₂O", "free_energy_at_25_C_kJ_per_mol": {"ωB97M-V": 95.2, "PBE0-D3(BJ)": 84.3, "r²SCAN-D4": 77.4, "LC-ωPBE-D3(BJ)": 91.4, "ωB97M-V in C-PCM": 97.3}, "energy_without_thermal_terms_by_ωB97M-V_kJ_per_mol": 24.3, "centre": "Si2", "centre's_charge": 1.77, "centre's_neighbours": [{"atoms": "Si2–O5", "group": "O(Si), which leaves", "length_ang": 1.869, "bond_order": 0.46, "charge": -1.01, "hydrogen_bonds_accepted": 1}, {"atoms": "Si2–C1", "group": "CH₃", "length_ang": 1.879, "bond_order": 0.76, "charge": -0.92, "angle_from_the_leaving_atom": 94}, {"atoms": "Si2–O3", "group": "OH", "length_ang": 1.705, "bond_order": 0.67, "charge": -0.87, "hydrogen_bonds_accepted": 1, "angle_from_the_leaving_atom": 87}, {"atoms": "Si2–O4", "group": "OH", "length_ang": 1.775, "bond_order": 0.55, "charge": -0.89, "hydrogen_bonds_accepted": 1, "angle_from_the_leaving_atom": 169}, {"atoms": "Si2–O12", "group": "OH", "length_ang": 1.707, "bond_order": 0.66, "charge": -0.88, "hydrogen_bonds_accepted": 1, "angle_from_the_leaving_atom": 87}]}, {"point": "saddle 2", "what": "Between the two ends of its descents, Si2–O5 breaks.", "unstable_mode_per_cm": "172i", "that_mode_mostly_changes": ["Si2–O5"], "free_energy_at_25_C_kJ_per_mol": {"ωB97M-V": 103.7, "PBE0-D3(BJ)": 91.9, "r²SCAN-D4": 85.6, "LC-ωPBE-D3(BJ)": 101.8, "ωB97M-V in C-PCM": 105.0}, "energy_without_thermal_terms_by_ωB97M-V_kJ_per_mol": 36.5, "centre": "Si2", "centre's_charge": 1.79, "centre's_neighbours": [{"atoms": "Si2–O5", "group": "O(Si), which leaves", "length_ang": 2.277, "bond_order": 0.23, "charge": -1.04, "hydrogen_bonds_accepted": 1}, {"atoms": "Si2–C1", "group": "CH₃", "length_ang": 1.86, "bond_order": 0.79, "charge": -0.92, "angle_from_the_leaving_atom": 88}, {"atoms": "Si2–O3", "group": "OH", "length_ang": 1.672, "bond_order": 0.7, "charge": -0.87, "hydrogen_bonds_accepted": 1, "angle_from_the_leaving_atom": 79}, {"atoms": "Si2–O4", "group": "OH", "length_ang": 1.709, "bond_order": 0.63, "charge": -0.89, "hydrogen_bonds_accepted": 1, "angle_from_the_leaving_atom": 168}, {"atoms": "Si2–O12", "group": "OH", "length_ang": 1.675, "bond_order": 0.7, "charge": -0.88, "hydrogen_bonds_accepted": 1, "angle_from_the_leaving_atom": 79}]}, {"point": "the products' complex", "molecules": "SiCH₆O₃ + SiH₄O + 6 H₂O", "free_energy_at_25_C_kJ_per_mol": {"ωB97M-V": 27.3, "PBE0-D3(BJ)": 20.4, "r²SCAN-D4": 20.4, "LC-ωPBE-D3(BJ)": 27.9, "ωB97M-V in C-PCM": 30.0}, "energy_without_thermal_terms_by_ωB97M-V_kJ_per_mol": -32.4, "centre": "Si2", "centre's_charge": 1.83, "centre's_neighbours": [{"atoms": "Si2–O5", "group": "OH(Si), which leaves", "length_ang": 3.728, "bond_order": 0, "charge": -0.88, "hydrogen_bonds_accepted": 2}, {"atoms": "Si2–C1", "group": "CH₃", "length_ang": 1.841, "bond_order": 0.81, "charge": -0.94}, {"atoms": "Si2–O3", "group": "OH", "length_ang": 1.652, "bond_order": 0.73, "charge": -0.91, "hydrogen_bonds_accepted": 1}, {"atoms": "Si2–O4", "group": "OH", "length_ang": 1.657, "bond_order": 0.73, "charge": -0.9, "hydrogen_bonds_accepted": 1}, {"atoms": "Si2–O13", "group": "OH", "length_ang": 1.642, "bond_order": 0.78, "charge": -0.93, "hydrogen_bonds_accepted": 0}]}], "barrier": {"at_25_C_kJ_per_mol": {"ωB97M-V": 103.7, "PBE0-D3(BJ)": 91.9, "r²SCAN-D4": 85.6, "LC-ωPBE-D3(BJ)": 101.8, "ωB97M-V in C-PCM": 105.0}, "range_over_the_methods_kJ_per_mol": 19.4, "that_range_as_percent_of_ωB97M-V's_barrier": 19, "by_ωB97M-V_it_runs": "from the separate reactants to saddle 2", "its_parts_by_ωB97M-V_kJ_per_mol": {"energy_in_a_vacuum": 13.6, "the_continuum": 22.9, "zero_point_energy": 11.0, "thermal_enthalpy": -7.8, "minus_T_times_entropy": 64.0}, "the_same_rise_by_the_structures'_B3LYP-D4_kJ_per_mol": 97.6}, "rates": [{"celsius": 25, "barrier_by_ωB97M-V_kJ_per_mol": 103.7, "log10_of_the_rate_per_second_in_pure_water": {"ωB97M-V": -5.4, "PBE0-D3(BJ)": -3.3, "r²SCAN-D4": -2.2, "LC-ωPBE-D3(BJ)": -5.0, "ωB97M-V in C-PCM": -5.6}}, {"celsius": 80, "barrier_by_ωB97M-V_kJ_per_mol": 115.6, "log10_of_the_rate_per_second_in_pure_water": {"ωB97M-V": -4.2, "PBE0-D3(BJ)": -2.5, "r²SCAN-D4": -1.6, "LC-ωPBE-D3(BJ)": -4.0, "ωB97M-V in C-PCM": -4.4}}, {"celsius": 160, "barrier_by_ωB97M-V_kJ_per_mol": 133.2, "log10_of_the_rate_per_second_in_pure_water": {"ωB97M-V": -3.1, "PBE0-D3(BJ)": -1.7, "r²SCAN-D4": -0.9, "LC-ωPBE-D3(BJ)": -2.9, "ωB97M-V in C-PCM": -3.3}}], "another_path": {"mechanism": "direct: no adduct of the new group was found to lie on the path", "points": ["the reactants' complex", {"point": "saddle 3", "what": "Between the two ends of its descents, Si2–O8 forms, Si2–O5 breaks and H25 moves from O8 to O13.", "unstable_mode_per_cm": "174i", "that_mode_mostly_changes": ["Si2–O5"], "free_energy_at_25_C_kJ_per_mol": {"ωB97M-V": 109.8, "PBE0-D3(BJ)": 98.5, "r²SCAN-D4": 92.7, "LC-ωPBE-D3(BJ)": 108.5, "ωB97M-V in C-PCM": 113.4}, "energy_without_thermal_terms_by_ωB97M-V_kJ_per_mol": 42.2, "centre": "Si2", "centre's_charge": 1.8, "centre's_neighbours": [{"atoms": "Si2–O5", "group": "O(Si), which leaves", "length_ang": 2.336, "bond_order": 0.21, "charge": -1.05, "hydrogen_bonds_accepted": 1}, {"atoms": "Si2–C1", "group": "CH₃", "length_ang": 1.856, "bond_order": 0.8, "charge": -0.92, "angle_from_the_leaving_atom": 88}, {"atoms": "Si2–O3", "group": "OH", "length_ang": 1.667, "bond_order": 0.71, "charge": -0.88, "hydrogen_bonds_accepted": 1, "angle_from_the_leaving_atom": 78}, {"atoms": "Si2–O4", "group": "OH", "length_ang": 1.671, "bond_order": 0.7, "charge": -0.88, "hydrogen_bonds_accepted": 1, "angle_from_the_leaving_atom": 78}, {"atoms": "Si2–O8", "group": "OH", "length_ang": 1.71, "bond_order": 0.63, "charge": -0.86, "hydrogen_bonds_accepted": 1, "angle_from_the_leaving_atom": 168}], "other_changing_bonds": [{"atoms": "O8–H25", "length_ang": 1.554, "bond_order": 0.17}, {"atoms": "O13–H25", "length_ang": 1.024, "bond_order": 0.66}]}, "the products' complex"], "barrier_at_25_C_kJ_per_mol": {"ωB97M-V": 109.8, "PBE0-D3(BJ)": 98.5, "r²SCAN-D4": 92.8, "LC-ωPBE-D3(BJ)": 108.5, "ωB97M-V in C-PCM": 113.4}}, "net_reaction": {"about": "That bond's reaction with the neutral reagent, between separate molecules in the continuum with no explicit water, each at 1 mol/L but for water, which is pure. Against eight measured equilibria, ωB97M-V's net reactions are 28 kJ/mol (109%) too favourable for the four in which HF replaces a borate's OH, and 6 (47%) off on average for the rest.", "smiles": "C[Si](O)(O)O[SiH3] + O >> C[Si](O)(O)O + O[SiH3]", "free_energy_at_25_C_kJ_per_mol": {"ωB97M-V": 4.8, "PBE0-D3(BJ)": 5.0, "r²SCAN-D4": 4.0, "LC-ωPBE-D3(BJ)": 6.6, "CCSD(T)": 6.9, "ωB97M-V in C-PCM": 5.6}, "energy_without_thermal_terms_by_ωB97M-V_kJ_per_mol": 19.6}, "other_saddles_or_held_points": {"about": "These are the structures' own B3LYP-D4 energies, with no thermal terms, above the reactants' complex. None is on the paths above.", "list": [{"between": ["the reactants' complex", "an adduct"], "is_a_saddle": true, "energy_kJ_per_mol": 75.2, "changing_bonds_ang": ["Si–O 2.31"]}]}, "starts_in_the_search": 10213, "series": ["Si–OSiH₃, with OH or CH₃ on the centre, in which what changes is the number of CH₃ groups on the centre", "Si(OH)₂R–OSiH₃, in which what changes is the group R on the centre", "Si(CH₃)(OH)₂–OSiH₃ with each etchant"], "structures_ang": {"the separate cluster": ["C -0.397 -0.706 -1.971", "Si 0.187 -0.639 -0.228", "O 1.637 -1.423 -0.179", "O -0.876 -1.294 0.856", "O 0.368 0.902 0.288", "Si 0.000 2.008 1.450", "H -0.552 -1.749 -2.290", "H -1.351 -0.166 -2.078", "H 0.341 -0.245 -2.646", "H 2.095 -1.509 0.671", "H -1.137 -2.221 0.750", "H 0.542 1.575 2.761", "H 0.614 3.298 1.059", "H -1.471 2.168 1.558"], "the reactants' complex": ["C 2.002 0.947 -2.251", "Si 0.375 1.063 -1.398", "O 0.475 1.657 0.133", "O -0.299 -0.445 -1.401", "O -0.630 2.096 -2.180", "Si -1.966 3.049 -2.047", "O -1.780 1.202 1.777", "O -1.136 -2.717 1.399", "O -2.563 -0.712 0.029", "O 3.246 -1.584 0.601", "O 1.882 0.389 1.970", "O 0.965 -2.659 -0.469", "O -0.345 -0.783 3.135", "H 1.883 0.550 -3.272", "H 2.479 1.937 -2.315", "H 2.676 0.275 -1.697", "H 1.055 1.182 0.803", "H -1.178 -0.558 -0.949", "H -2.150 3.758 -3.334", "H -1.787 4.036 -0.954", "H -3.161 2.217 -1.761", "H -1.041 1.515 1.210", "H -1.342 0.572 2.391", "H -0.380 -2.824 0.780", "H -1.763 -2.147 0.904", "H -3.439 -0.592 -0.366", "H -2.434 0.035 0.674", "H 3.743 -1.169 -0.120", "H 2.479 -2.024 0.160", "H 1.162 -0.080 2.452", "H 2.401 -0.319 1.518", "H 1.036 -3.349 -1.145", "H 0.547 -1.881 -0.917", "H -0.617 -1.562 2.579", "H -0.398 -1.075 4.058"], "saddle 1": ["C 2.256 1.772 -0.721", "Si 0.713 0.779 -0.318", "O 0.822 -0.758 0.404", "O -0.806 1.454 -0.711", "O 0.541 1.490 1.360", "Si 1.332 2.554 2.308", "O -2.791 -0.227 -1.278", "O 0.689 -0.113 -1.893", "O -0.709 -2.946 -0.011", "O -2.878 -1.480 1.043", "O 2.636 -2.030 -2.125", "O -1.597 0.343 2.652", "O -1.254 -1.749 -2.357", "H 2.108 2.843 -0.509", "H 3.093 1.430 -0.090", "H 2.571 1.677 -1.770", "H 0.859 -0.686 1.369", "H -1.115 2.055 -0.017", "H 1.333 3.927 1.733", "H 2.748 2.160 2.537", "H 0.649 2.611 3.627", "H -2.117 0.490 -1.082", "H -2.938 -0.673 -0.384", "H 0.768 0.480 -2.654", "H -0.443 -1.134 -2.254", "H -0.247 -3.768 0.208", "H -0.063 -2.207 0.146", "H -2.426 -0.836 1.643", "H -2.182 -2.132 0.809", "H 2.733 -2.402 -1.236", "H 1.947 -1.328 -2.023", "H -2.182 1.065 2.926", "H -0.846 0.785 2.182", "H -2.100 -1.025 -1.871", "H -1.104 -2.422 -1.642"], "intermediate 1": ["C 3.134 0.054 0.696", "Si 1.325 0.037 0.187", "O 0.776 1.209 -0.923", "O 0.716 1.108 1.465", "O 1.633 -1.059 -1.296", "Si 2.910 -1.763 -2.018", "O -3.183 0.672 2.900", "O -2.308 -1.254 1.165", "O -0.751 -1.590 -2.458", "O -1.792 2.029 -0.989", "O -2.634 -0.366 -1.176", "O 0.370 -1.233 0.812", "O -1.534 2.463 1.710", "H 3.544 -0.967 0.759", "H 3.734 0.598 -0.053", "H 3.295 0.542 1.668", "H 0.962 0.929 -1.832", "H 0.881 0.749 2.347", "H 3.952 -0.777 -2.416", "H 3.565 -2.780 -1.148", "H 2.441 -2.454 -3.249", "H -2.599 1.400 2.565", "H -2.913 0.530 3.819", "H -1.317 -1.213 1.166", "H -2.565 -0.740 -0.201", "H -0.685 -1.315 -3.385", "H -1.904 2.313 -0.052", "H -2.616 -0.594 1.836", "H -0.825 1.798 -1.018", "H -1.901 -0.839 -1.711", "H -2.351 0.631 -1.113", "H 0.139 -1.390 -2.055", "H 0.486 -2.047 0.299", "H -0.654 1.981 1.624", "H -1.331 3.337 2.075"], "saddle 2": ["C 3.151 0.031 0.687", "Si 1.321 0.182 0.387", "O 0.808 1.177 -0.856", "O 0.786 1.254 1.605", "O 1.592 -1.181 -1.417", "Si 2.891 -1.830 -2.122", "O -3.266 0.638 2.859", "O -2.313 -1.277 1.158", "O -0.756 -1.592 -2.468", "O -1.773 2.041 -0.974", "O -2.601 -0.371 -1.194", "O 0.397 -1.136 0.849", "O -1.607 2.487 1.747", "H 3.462 -1.023 0.750", "H 3.720 0.501 -0.131", "H 3.438 0.530 1.626", "H 0.988 0.723 -1.697", "H 1.031 1.004 2.507", "H 3.903 -0.812 -2.539", "H 3.614 -2.800 -1.244", "H 2.513 -2.581 -3.358", "H -2.682 1.377 2.555", "H -3.035 0.497 3.790", "H -1.328 -1.207 1.186", "H -2.548 -0.750 -0.227", "H -0.705 -1.319 -3.396", "H -1.898 2.315 -0.035", "H -2.653 -0.623 1.820", "H -0.809 1.818 -1.001", "H -1.855 -0.848 -1.731", "H -2.326 0.621 -1.121", "H 0.171 -1.430 -2.080", "H 0.557 -1.865 0.225", "H -0.702 2.072 1.724", "H -1.486 3.376 2.114"], "the products' complex": ["C -1.228 2.201 2.884", "Si -0.438 1.021 1.711", "O -1.288 -0.392 1.607", "O -0.385 1.726 0.212", "O 1.443 0.604 -1.480", "Si 2.222 1.421 -2.701", "O -0.253 -2.883 2.298", "O 1.177 -3.043 -0.124", "O -2.700 -0.782 -0.666", "O 2.556 -0.805 0.463", "O -2.717 1.862 -1.261", "O -0.312 -1.600 -1.853", "O 1.071 0.662 2.251", "H -0.628 3.119 2.990", "H -2.231 2.484 2.526", "H -1.339 1.743 3.880", "H -1.860 -0.556 0.814", "H 0.254 1.352 -0.444", "H 1.158 2.058 -3.508", "H 3.009 0.482 -3.537", "H 3.130 2.455 -2.144", "H 0.266 -3.067 1.487", "H -0.633 -1.995 2.122", "H 0.589 -2.604 -0.799", "H 1.980 0.098 -0.801", "H -3.556 -1.236 -0.689", "H -2.860 0.146 -0.979", "H 3.515 -0.910 0.550", "H 2.182 -1.710 0.287", "H -1.864 1.932 -0.769", "H -2.498 2.082 -2.180", "H 0.218 -0.778 -1.805", "H -1.185 -1.364 -1.466", "H 1.561 -3.818 -0.559", "H 1.645 0.093 1.683"], "saddle 3": ["C 2.184 2.154 -1.137", "Si 1.038 0.764 -0.689", "O 1.667 -0.563 0.099", "O -0.548 1.194 -0.384", "O 1.158 1.509 1.522", "Si 2.010 2.680 2.228", "O -2.780 -1.982 -2.592", "O 0.783 -0.065 -2.163", "O -1.865 -1.827 1.566", "O 0.191 -2.890 0.158", "O -2.842 -0.242 -0.534", "O -0.450 0.040 3.013", "O -0.270 -2.411 -2.276", "H 1.794 3.122 -0.787", "H 3.174 2.003 -0.680", "H 2.320 2.214 -2.228", "H 1.839 -0.293 1.020", "H -0.577 1.642 0.481", "H 1.653 4.049 1.740", "H 3.486 2.542 2.021", "H 1.796 2.697 3.709", "H -2.918 -1.334 -1.850", "H -3.326 -2.753 -2.372", "H 0.538 0.482 -2.924", "H 0.144 -1.475 -2.300", "H -1.364 -1.160 2.098", "H -2.322 -1.296 0.878", "H -0.597 -2.580 0.683", "H 0.817 -2.128 0.222", "H -3.583 0.371 -0.412", "H -2.023 0.319 -0.544", "H 0.106 -0.380 3.686", "H 0.182 0.596 2.459", "H -1.278 -2.291 -2.429", "H -0.138 -2.707 -1.281"]}, "run_times": ["search by a learned potential (OrbMol-v2) plus a model of solvation (35 atoms): 1,129 s on 32 vCPUs (Intel Xeon).", "convergence of saddles, with the descents to their ends, by B3LYP-D4 in C-PCM water, in PySCF, 5 runs (35 atoms): 1,031 to 2,151 s each on 16 vCPUs (AMD EPYC, Intel Xeon).", "relaxation of the lowest candidates by B3LYP-D4 in C-PCM water, in PySCF, 4 runs (35 atoms): 77 to 534 s each on 16 vCPUs (AMD EPYC, Intel Xeon).", "vibrations by B3LYP-D4 in C-PCM water, in PySCF, 6 runs (35 atoms): 998 to 2,523 s each on 32 vCPUs (AMD EPYC, Intel Xeon).", "def2-TZVPD single points in PySCF, in four functionals in SMD water, and in ωB97M-V also in C-PCM and a vacuum, 8 runs (35 atoms): 697 to 1,864 s each on 8 vCPUs (AMD EPYC, Intel Xeon).", "search by a learned potential (OrbMol-v2) plus a model of solvation, 3 runs (11 to 21 atoms): 84 to 900 s each on 16 vCPUs (AMD EPYC, Intel Xeon).", "relaxation of the lowest candidates by B3LYP-D4 in C-PCM water, in PySCF, 5 runs (3 to 21 atoms): 17 to 242 s each on 4 vCPUs (AMD EPYC).", "vibrations by B3LYP-D4 in C-PCM water, in PySCF, 4 runs (3 to 14 atoms): 7 to 393 s each on 4 vCPUs (AMD EPYC).", "vibrations by B3LYP-D4 in C-PCM water, in PySCF (21 atoms): 243 s on 16 vCPUs (AMD EPYC).", "search by a learned potential (OrbMol-v2) plus a model of solvation, 2 runs (3 to 6 atoms): 10 to 18 s each on 4 vCPUs (AMD EPYC).", "def2-TZVPD single points in PySCF, in four functionals in SMD water, and in ωB97M-V also in C-PCM and a vacuum, 5 runs (3 to 21 atoms): 18 to 243 s each on 4 vCPUs (AMD EPYC)."]}